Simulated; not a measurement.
{"formula": "RaBiPtO6", "space_group": "P312", "property": "electric field gradients and quadrupole couplings", "method": {"name": "r²SCAN", "program": "dft", "known_error": "In our tests on 74 crystals, none a known magnet or with a U, 83 quadrupole couplings lay typically 10% from the measured ones, but small ones can be far off, and in four salts with nearly degenerate d orbitals Fe's Mössbauer splittings were mostly 1.6 to 3 times too large."}, "notes": ["The gradients are for atoms at rest. Vzz is the tensor's principal value of largest size. A coupling is the size of eQVzz/h, for the isotope's tabulated quadrupole moment Q (Stone, IAEA, INDC(NDS)-0833, 2021, and for Bi arXiv:2503.19488). The gradients are calculated with harder PAW data than usual, which can change the gradients at elements other than Bi by about a tenth.", "Spin–orbit coupling is left out, which can move the gradients at and beside Bi and Pt. In our tests it moved some heavy elements' by next to nothing, and Bi's in Bi₂Se₃ by over half.", "The remaining notes are on the crystal's structure and ground state.", "Nearly all the compounds of Ra from which the hull is built are copies of like elements' compounds, so a missing competing phase is likelier than usual.", "The magnetic orders were compared without spin–orbit coupling, which is strong on Pt, and can change which is lowest.", "r²SCAN can choose the wrong magnetic order, or give one to a crystal that really has none."], "caution": "The crystal's structure or ground state is in some doubt; see the notes after the results.", "values": {"sites": {"Ra": {"Vzz_1e21_V_per_m2": -28.9, "asymmetry": 0.22}, "Bi": {"Vzz_1e21_V_per_m2": 25.5, "asymmetry": 0.23, "Vzz_axis": "at 71° to its shortest bond (to O)", "isotope": "209Bi", "quadrupole_coupling_size_MHz": 260, "highest_NQR_line_MHz": 43.1}, "Pt": {"Vzz_1e21_V_per_m2": null}, "O": {"Vzz_1e21_V_per_m2": -12.8, "asymmetry": 0.66, "isotope": "17O", "quadrupole_coupling_size_MHz": 7.93, "highest_NQR_line_MHz": 2.22}}}, "structure": {"cell": {"a": 5.461, "c": 5.955}, "sites": [["Ra", "1a", 0, 0, 0], ["Bi", "1d", "1/3", "2/3", 0.5], ["Pt", "1f", "2/3", "1/3", 0.5], ["O", "6l", 0.3887, 0.022, 0.6905]], "relaxed_in": "r²SCAN", "starting_structure": "a guess, made by putting other elements into another crystal's structure, with its cell estimated from like compounds, by learned potentials and a fit to DFT's volumes"}, "ground_state": {"method": "r²SCAN", "program": "dft", "energy_above_hull_meV_per_atom": 33, "magnetic_order": "antiferromagnetic", "kind_of_order_is_decided_in_this_method": false}, "notes_on_the_results": {"notes": ["In 10²¹ V/m², Vzz comes out as −20.4 (asymmetry 0.11) at Pt. That isn't given as a value, since it's what is left of large parts that cancel, on which our codes have disagreed.", "By Löwdin's projections, Bi's p orbital along the axis of Vzz holds 0.53 electrons, and the two across it 0.56 each on average. These counts move charge from anions to cations, so they compare only between sites with like neighbours, and to about 0.03 electron. In our tests an imbalance of under 0.2 electron followed the gradient poorly.", "The gradients are those of the magnetic state, whose order, uneven filling of the orbitals or slight distortion can give a site a gradient or an asymmetry that the structure's symmetry forbids. Where it makes a site's atoms differ, the largest is given. Vzz runs from −12.8 to +8.1 at O. An NQR line leaves out the hyperfine field of that order, which would split it.", "The remaining notes are on the crystal's structure and ground state.", "The magnetic order is undecided, since the lowest states are too close to rank with confidence.", "A distortion to a lower symmetry strains the crystal by up to 1.7% and shifts atoms by up to 0.04 Å, which is averaged out in the structure that is given.", "Without a U, the gap in r²SCAN of a compound with moments on an open d shell can be several times too narrow."]}, "run_times": {"this_property": ["r²SCAN single point with electric field gradients, 2 runs (18 atoms, spin-polarised, 800 eV cutoff): 3.3 min (288 k-points) and 9.3 min (720 k-points) on 16 vCPUs (Intel Xeon).", "r²SCAN single point (18 atoms, 288 k-points, spin-polarised): 1.8 min on 16 vCPUs (Intel Xeon).", "Together these used 3.8 vCPU-hours."]}}